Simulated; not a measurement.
{"formula": "Cs2KAsBr6", "space_group": "Fm-3m", "property": "band gap", "method": {"name": "HSE06, without phonons or spin–orbit coupling, but for the values that name the coupling", "program": "dft", "known_error": "In our tests on 150 semiconductors to which it gave 1 to 4 eV, HSE06 missed the measured gap by 0.3 eV on average, and was up to about 1 eV too narrow in ionic ones."}, "notes": ["In our tests on 16 gaps under 4 eV, HSE06 with the coupling was 0.2 eV narrower than measured on average, and it can be 1 eV narrower in an ionic crystal."], "values": {"band_gap_eV": 3.68, "gap_type": "direct", "valence_top_at": "L", "conduction_bottom_at": "L", "least_direct_gap_eV": 3.68, "band_gap_with_spin_orbit_eV": 3.61}, "structure": {"cell": {"a": 11.369}, "sites": [["Cs", "8c", 0.25, 0.25, 0.25], ["K", "4a", 0, 0, 0], ["As", "4b", 0.5, 0.5, 0.5], ["Br", "24e", 0.2683, 0, 0]], "relaxed_in": "r²SCAN+rVV10", "starting_structure": "a calculated one from the Materials Project"}, "ground_state": {"method": "r²SCAN+rVV10", "program": "dft", "energy_above_hull_meV_per_atom": 49, "band_gap_eV": 3.16, "magnetic_order": "none"}, "notes_on_the_results": {"notes": ["The gap with spin–orbit coupling is HSE06's, less the 0.07 eV that the coupling takes from the gap in r²SCAN on this structure."]}, "run_times": {"this_property": ["HSE06 single point with band energies (10 atoms, 16 k-points, bands at 2 k-points): 8 s on 16 vCPUs (AMD EPYC 9R45).", "r²SCAN single point, 2 runs (10 atoms): 8 s (3×3×3 k-mesh) and 9 s (5×5×5 k-mesh) on 4 vCPUs (Intel Xeon).", "r²SCAN single point with band energies, 3 runs (10 atoms, 3×3×3 k-mesh): from 9 s to 15 s (both of those: bands at 22 k-points) on 4 vCPUs (Intel Xeon), summing to 36 s.", "r²SCAN+SOC single point with band energies (10 atoms, 3×3×3 k-mesh, with a search for the band edges over many further k-points): 7 s on 16 vCPUs (Intel Xeon).", "Together these used 7.5 vCPU-minutes.", "Of these, the runs added for a study of the band edges with spin–orbit coupling (methods run: r²SCAN, r²SCAN+SOC) used 5.4 vCPU-minutes.", "A calculation may also rest on runs that weren't added for it."]}}